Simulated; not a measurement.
{"material": "amorphous Si₁₀Te₉₀ oxide", "nominal_atomic_percent": {"O": 66.67, "Si": 3.33, "Te": 30.0}, "how_its_cells_were_made": "The learned potential PET-MAD-S 1.6 cooled 6 melts of about 100 atoms (starting temperature 2600 to 3200 K) at 58 to 70 K/ps, with its pressure corrected to DFT's, to 45% of their starting temperature, and then to 300 K in a few ps. VASP, in r²SCAN+rVV10 without spin, then relaxed each glass's atoms and volume at 0 K. Springs kept the hot anions from pairing. So fast a quench leaves more disorder than a real glass has, and the composition may really crystallise or unmix.", "cell": "Number 6 of 6. One cell's values scatter about the glass's.", "atoms_in_the_cell": {"O": 66, "Si": 3, "Te": 30}, "structure": {"method": "A learned potential's quench, last relaxed in r²SCAN+rVV10 by our DFT code.", "cubic_cell_side_angstrom": 11.486, "positions_angstrom": {"O": [[8.97, 4.98, 8.18], [6.49, 5.44, 5.86], [1.02, 0.78, 10.05], [6.41, 9.34, 7.77], [9.16, 9.85, 8.82], [4.23, 0.73, 11.05], [1.34, 11.34, 7.59], [9.52, 6.49, 6.15], [2.54, 4.98, 7.35], [5.57, 1.16, 8.81], [8.05, 2.33, 7.78], [7.25, 8.3, 10.06], [10.53, 8.9, 6.63], [2.59, 2.97, 4.37], [5.6, 9.75, 11.34], [4.88, 6.32, 3.82], [3.48, 2.86, 9.37], [1.44, 0.46, 1.2], [6.05, 3.87, 8.37], [9.7, 8.08, 0.55], [11.06, 7.64, 9.18], [9.61, 8.73, 3.49], [10.1, 11.14, 4.83], [10.18, 4.94, 11.08], [2.93, 4.8, 2.36], [1.56, 5.01, 11.39], [10.38, 2.89, 9.02], [7.74, 4.39, 0.78], [10.34, 4.68, 4.31], [3.94, 8.15, 2.12], [1.59, 7.89, 11.31], [1.96, 7.18, 3.89], [10.52, 1.2, 0.19], [0.62, 1.07, 3.91], [11.45, 10.18, 11.4], [5.13, 4.01, 4.13], [7.07, 0.3, 6.67], [0.9, 9.36, 4.79], [5.8, 8.04, 5.68], [7.97, 9.56, 5.48], [11.43, 3.72, 1.89], [11.42, 4.52, 6.61], [0.95, 7.11, 6.66], [2.52, 7.29, 8.86], [8.41, 10.45, 11.37], [6.31, 7.29, 1.05], [4.2, 2.51, 1.87], [8.19, 1.41, 10.36], [4.89, 6.65, 7.93], [3.21, 0.57, 3.26], [4.12, 0.1, 6.79], [5.45, 11.31, 1.85], [10.96, 1.64, 6.27], [6.25, 5.86, 10.26], [1.28, 2.47, 7.93], [9.53, 5.86, 2.16], [6.67, 2.3, 1.9], [9.57, 2.08, 4.02], [3.18, 9.84, 10.2], [9.89, 10.75, 1.99], [3.66, 9.43, 4.63], [7.13, 6.4, 3.3], [3.97, 6.06, 0.19], [5.51, 3.36, 10.98], [7.62, 4.11, 4.01], [2.76, 9.23, 7.19]], "Si": [[0.41, 0.28, 11.47], [6.35, 5.23, 4.23], [10.7, 1.19, 4.75]], "Te": [[10.83, 9.14, 1.53], [8.58, 3.45, 9.3], [2.39, 6.33, 1.1], [11.41, 1.06, 8.13], [9.52, 4.63, 6.2], [5.88, 3.91, 1.27], [6.25, 1.97, 7.22], [3.29, 4.73, 4.22], [5.15, 1.3, 2.97], [0.14, 3.75, 0.07], [6.51, 6.96, 7.05], [8.73, 10.34, 3.83], [5.77, 7.79, 2.92], [9.63, 8.04, 8.12], [1.92, 1.88, 2.74], [4.79, 4.53, 9.58], [9.29, 3.84, 3.0], [1.58, 8.83, 9.68], [4.02, 10.54, 0.49], [5.51, 7.58, 10.77], [2.88, 7.21, 6.97], [6.18, 10.1, 6.06], [2.55, 10.82, 6.09], [8.79, 6.1, 0.5], [11.34, 7.78, 5.22], [3.63, 1.01, 9.22], [7.44, 10.19, 9.65], [2.39, 8.92, 3.36], [8.66, 0.74, 0.54], [0.98, 4.36, 8.17]]}}, "density": {"method": "The volume that VASP's r²SCAN+rVV10 gave after the learned potential's quench.", "known_error": "It was 4% from the measured density (root mean square) in 45 oxide glasses and dense films.", "g_per_cm3": 5.44}, "thermal_conductivity": {"method": "Calculated by the harmonic theory of Allen and Feldman, in r²SCAN+rVV10 without spin, by our plane-wave PAW DFT code. That relaxed the cell's atoms again at its volume, to 0.003 eV/Å, and found its force constants by perturbation theory, at 500 eV and Γ. They were interpolated to 4×4×4 wavevectors, with the long-ranged forces of the Born charges. A mode's diffusivity sums its couplings to the others by the heat flux, and we gave that sum's delta function a Gaussian's standard deviation of 0.95 meV, which is four spacings of the lower half of the modes. The modes have Bose–Einstein statistics, and the structure is frozen at every temperature. Anharmonicity, the long free paths of sound waves, any electrons' heat and a film's interfaces are left out.", "known_error": "It usually reads low, and it failed its check on films. For about 55 bulk oxide glasses at room temperature, it gave a median 0.8 of the measured value, and 0.65 to 1.1 for eight in ten. About a quarter of those were measured as diffusivities, which we multiplied by our own heat capacities. For 19 oxide and nitride films the median was 0.8 too, but that range was 0.5 to 1.6, and it predicted the changes between one laboratory's films no better than assuming none. In–Zn and In–Ga–Zn oxides read 0.45 to 0.75, and no oxide of Hf or Zr could be checked. Other temperatures are nearly unchecked, and the cold values can be much lower still, as Si₃N₄'s was at 100 K.", "cautions": ["Some of these results are doubtful; see the notes after them."], "at_300_k_w_per_m_k": 0.551, "along_x_y_and_z_at_300_k_w_per_m_k": [0.546, 0.565, 0.543], "by_temperature_w_per_m_k": {"100 K": 0.324, "150 K": 0.414, "200 K": 0.475, "250 K": 0.519, "300 K": 0.551, "400 K": 0.592, "500 K": 0.615, "600 K": 0.629}, "notes_on_the_results": {"cautions": ["In this cell, some interpolated modes away from Γ are imaginary, and are left out."]}}, "dielectric_response": {"method": "Perturbation theory in r²SCAN+rVV10 by our DFT code, on a shifted 2×2×2 mesh, with the ions' part from the harmonic modes at Γ. One soft mode can dominate that part in a cell.", "known_error": "These weren't themselves checked against measurements. In 356 oxide cells both constants were a median 2% above those of a method in VASP, whose static constant erred by about 25% against measured oxides. That one was 1.6 to 1.8 times too high for five of nine films with much La or Zr, and only 0.4 to 0.6 of the four highest measured constants, those of Nb₂O₅, SrTa₂O₆, LaLuO₃ and a bismuth borate.", "electronic_dielectric_constant": 4.52, "static_dielectric_constant": 24.8, "mean_born_charges_e": {"O": -2.21, "Si": 3.9, "Te": 4.46}}, "run_times": ["r²SCAN+rVV10 relaxation, perturbation theory with a field and Allen–Feldman sums in our DFT code (99 atoms): 726 s on 16 vCPUs (AMD EPYC)."]}